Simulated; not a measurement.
{"series": "Hf in the voids of amorphous mononitrides", "what_changes": "the metal", "about": "These values are gathered from the members' own records, and the series may have further members that aren't given here. A pair of members is compared in the methods that have both. The methods disagree on it if two put it in opposite orders, each by more than any stated margin, and it's otherwise too close to tell if one is within that margin. Signs are counted likewise. A percentage is null where the mean size is within the margin. Agreement between methods doesn't show that they're right.", "quantities": [{"quantity": "the mean solution energy of an extra atom that was put into a void, against its element, in eV", "methods_and_checks": ["Plane-wave PAW DFT, on paths that a learned potential proposed, in cells of 100 to 120 atoms that learned potentials quenched. The other methods are single points on them, and PBEsol's and RPBE's are scaled to their own volumes. This missed its check. It rests on three loose measurements of Cu's activation energy, with a mark of 25% on average. The last probably includes the energy of solution, and our mean top over the element is 58% under it. We found no value that we could use for amorphous Ta–N, Ta–Si–N, Ti–Si–N, W–N or a carbide. In 32 scored cases in metallic glasses the same barrier was on average 53% off, and too low in all. So these single hops' barriers and rates shouldn't be taken for those of long-range diffusion. No solution energy was checked. Sites differ, so in nitrides and carbides a case's mean solution energy has a standard error of about 0.24 eV (34% of its typical size), and its mean barrier one of 0.23 eV (18%). In other hosts those are 0.16 eV (26%) and 0.18 eV (16%)."], "members": [{"member": "amorphous TiN", "note": "In 1 of 4 places it took a host atom's site. Its record has doubts on 1 of 4 places.", "PBEsol": -1.15, "RPBE": -0.5}, {"member": "amorphous VN"}, {"member": "amorphous NbN", "note": "In 2 of 6 places it took a host atom's site. Its record has doubts on 3 of 6 places.", "r²SCAN": -1.63, "PBEsol": -1.8, "RPBE": -1.28}, {"member": "amorphous MoN"}, {"member": "amorphous TaN", "note": "In 1 of 6 places it took a host atom's site. Its record has doubts on 1 of 6 places.", "r²SCAN": -0.9, "PBEsol": -1.39, "RPBE": -0.58}, {"member": "amorphous WN", "note": "Its record has doubts on 1 of 6 places.", "r²SCAN": -2.34, "PBEsol": -2.62, "RPBE": -1.83}]}, {"quantity": "the mean barrier of the lowest single hop that was found from where it came to rest, in eV", "methods_and_checks": ["Plane-wave PAW DFT, on paths that a learned potential proposed, in cells of 100 to 120 atoms that learned potentials quenched. The other methods are single points on them, and PBEsol's and RPBE's are scaled to their own volumes. This missed its check. It rests on three loose measurements of Cu's activation energy, with a mark of 25% on average. The last probably includes the energy of solution, and our mean top over the element is 58% under it. We found no value that we could use for amorphous Ta–N, Ta–Si–N, Ti–Si–N, W–N or a carbide. In 32 scored cases in metallic glasses the same barrier was on average 53% off, and too low in all. So these single hops' barriers and rates shouldn't be taken for those of long-range diffusion. No solution energy was checked. Sites differ, so in nitrides and carbides a case's mean solution energy has a standard error of about 0.24 eV (34% of its typical size), and its mean barrier one of 0.23 eV (18%). In other hosts those are 0.16 eV (26%) and 0.18 eV (16%)."], "members": [{"member": "amorphous TiN", "note": "3 of 4 places gave a value. In 1 of 4 places it took a host atom's site. Its record has doubts on 1 of 4 places.", "r²SCAN": 1.76, "PBEsol": 1.6, "RPBE": 1.5}, {"member": "amorphous VN"}, {"member": "amorphous NbN", "note": "In 2 of 6 places it took a host atom's site. Its record has doubts on 3 of 6 places.", "r²SCAN": 2.23, "PBEsol": 2.14, "RPBE": 2.07}, {"member": "amorphous MoN", "note": "In 3 of 6 places it took a host atom's site.", "r²SCAN": 1.78, "PBEsol": 1.62, "RPBE": 1.52}, {"member": "amorphous TaN", "note": "In 1 of 6 places it took a host atom's site. Its record has doubts on 1 of 6 places.", "r²SCAN": 2.27, "PBEsol": 2.26, "RPBE": 1.98}, {"member": "amorphous WN", "note": "Its record has doubts on 1 of 6 places.", "r²SCAN": 1.82, "PBEsol": 1.71, "RPBE": 1.62}]}, {"quantity": "the mean energy at that hop's top, against the guest's element, in eV", "methods_and_checks": ["Plane-wave PAW DFT, on paths that a learned potential proposed, in cells of 100 to 120 atoms that learned potentials quenched. The other methods are single points on them, and PBEsol's and RPBE's are scaled to their own volumes. This missed its check. It rests on three loose measurements of Cu's activation energy, with a mark of 25% on average. The last probably includes the energy of solution, and our mean top over the element is 58% under it. We found no value that we could use for amorphous Ta–N, Ta–Si–N, Ti–Si–N, W–N or a carbide. In 32 scored cases in metallic glasses the same barrier was on average 53% off, and too low in all. So these single hops' barriers and rates shouldn't be taken for those of long-range diffusion. No solution energy was checked. Sites differ, so in nitrides and carbides a case's mean solution energy has a standard error of about 0.24 eV (34% of its typical size), and its mean barrier one of 0.23 eV (18%). In other hosts those are 0.16 eV (26%) and 0.18 eV (16%)."]}]}